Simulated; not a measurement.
{"formula": "Y6GaP2Se3", "space_group": "C2/m", "property": "optical response and colour of a metal", "method": {"name": "r²SCAN", "program": "dft", "known_error": "In our tests on 21 metals, its reflectance near 633 nm missed the measured one by 4 percentage points in the median, but by 19 to 28 in copper, TiN and AuAl₂, and in an earlier test by 38 in VN."}, "notes": ["The spectrum is that of independent particles, without local fields or spin–orbit coupling. The free electrons' damping isn't calculated, but taken as 0.1 eV. The transitions between bands are smeared by 0.1 eV, and their lifetimes, which would smooth peaks and dips, are left out.", "A reflectance is a flat surface's at normal incidence, and the colour is that of its mirror reflection in daylight. They and ε are means over polarisations. The film is free-standing and has that mean ε, and the sunlight is AM1.5G. The sphere is far smaller than the wavelength, and a value for a range is a mean over photon energy. The dip is the lowest clear local minimum from 390 to 750 nm, and its place is only rough.", "The lowest plasmon is taken as the first energy at which ε₁ rises through zero with an ε₂ under 2, or under 5 if that zero is sharp. The strongest peak of energy loss can lie far higher. Over 8 eV ε₁ often grazes zero, so the plasmon can be many eV wide, and another zero could have counted. Its energy hasn't been tested against measurement."], "structure": {"cell": {"a": 17.88, "b": 4.021, "c": 8.263, "beta": 103.99}, "sites": [["Y", "4i", 0.1633, 0, 0.0941], ["Y", "4i", 0.1716, 0, 0.5716], ["Y", "4i", 0.4965, 0, 0.753], ["Ga", "2a", 0, 0, 0], ["P", "4i", 0.3322, 0, 0.6642], ["Se", "2c", 0, 0, 0.5], ["Se", "4i", 0.3315, 0, 0.169]], "relaxed_in": "r²SCAN", "starting_structure": "a calculated one from the Alexandria database"}, "values": {"unscreened_plasma_energy_of_free_electrons_eV": 3.08, "least_unscreened_plasma_energy_over_polarisations_eV": 2.75, "polarisation_of_plasmon_and_onset": "in the direction in which the crystal conducts best", "lowest_plasmon_eV": 16.24, "interband_onset_eV": null, "reflectance_percent": {"450 nm": 27, "550 nm": 24, "633 nm": 30, "650 nm": 32}, "permittivity_at_633_nm": {"ε1": 2.0, "ε2": 6.1}, "dip_in_reflectance": {"wavelength_nm": 540, "reflectance_percent": 24}, "interband_ε2": {"0.5 eV": 23, "0.75 eV": 12, "1 eV": 12, "1.25 eV": 12, "1.5 eV": 9.1, "2 eV": 5.8, "3 eV": 7.1, "5 eV": 7.0}, "colour_CIELAB": {"L*": 57, "a*": 6, "b*": -3, "C*": 7}, "sunlight_absorbed_by_an_opaque_piece_percent": 62, "daylight_through_a_10_nm_film_percent": 58, "width_of_hyperbolic_range_eV": 0.0, "absorption_of_a_small_sphere_in_water_um2_per_um3": {"400 to 700 nm": 16, "700 to 1350 nm": 12}, "mean_interband_ε2_from_800_to_2500_nm": 13}, "ground_state": {"method": "r²SCAN", "program": "dft", "energy_above_hull_meV_per_atom": 24, "magnetic_order": "none"}, "notes_on_the_results": {"notes": ["The free electrons' plasma energy is 3.08 eV (3.3 at 43° from a, 3.2 along b and 2.8 at 29° from c). The plasmon is given for light polarised in the direction in which the crystal conducts best. That polarisation's ε₁ first rises through zero at 1.01 eV, but with an ε₂ of 14 that is too damped to count as a plasmon. The lowest zero that is sharp, or has little loss, is the plasmon at 16.24 eV.", "Up to 8 eV, the mean ε₂ of the transitions between bands has a local peak of 8.2 at 5.6 eV. For light polarised in the direction in which the crystal conducts best, the ε₂ of the transitions between bands is already over 1 at 0.3 eV, the lowest energy that is looked at, so no onset is given. A clear window, in which it stays under 1 just above the plasmon, is looked for only where the plasmon lies under 5 eV.", "At 633 nm, depending on the polarisation, the reflectance runs from 28 to 32%, a contrast of 4 points.", "Between 0.5 and 5 eV, a small sphere of it in water absorbs with its most prominent peak at 1.92 eV, where its cross-section for each volume is 20 μm² per μm³ and ε is 0.42 + 5.3i for the polarisation that absorbs most. By 5 eV that cross-section has risen further, to 40. The sphere's plasmon needs ε₁ near −3.5 and a small ε₂.", "From 0.79 eV to 1.86 eV, ε₁ is negative for one polarisation and positive for another, and that is the widest of several such stretches. But to count as hyperbolic it has to be larger in size than ε₂ in both, and no such range is 0.05 eV wide. Within that stretch it comes nearest at 0.99 eV, where ε is −5.2 + 14i along b and 4.2 + 12i at 24° from c."]}, "run_times": {"this_property": ["r²SCAN single point with independent-particle optics (12 atoms, 240 k-points, 120-point k-mesh for the optics, 181 bands, k·p interpolation between the k-points): 30 s on 16 vCPUs (AMD EPYC)."]}}